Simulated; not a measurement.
{"formula": "Hf2O", "space_group": "Pnnm", "property": "orbital make-up of the electronic states", "method": {"name": "r²SCAN, with Löwdin's projections of the states", "program": "our DFT code", "known_error": "In our tests on 61 crystals, our DFT code and VASP agreed within 0.05 eV on a centre and 1 point on a share nine times in ten, but another choice of orbitals often changes a share by 10 to 60% of itself, and typically moves a centre by 0.1 eV, or by 0.3 for an early metal's d and 0.7 for a metal's p."}, "notes": ["Our DFT code projects the states on free atoms' orbitals, made orthogonal by Löwdin's method, and our own script averages over energy, so counts and shares are approximate.", "A shell's centre is the mean energy of the middle 80% of its filled states, over all its element's atoms, and its marks are the means around their 10% and 90% points. Its count includes its share of the bonds, so a formally empty shell has one too.", "What a shell has below the lowest energy that is counted, as in the 2s bands of N, O and F, is left out, so its count can be short.", "Energies are from the Fermi level, and states are counted down to −12 eV. A shell may have gaps between its marks, so its centre is a mean and needn't be a level. Weight in a distant band can pull a mark far out, and the centre too.", "Densities of states are of both spins, and are converged to about 5%, except beside narrow peaks and in dips. Those at the Fermi level are averaged over about 0.1 eV, so beside a steep edge they take in its tail.", "The rest of the states lies in shells that aren't named, such as most elements' outer s, or in no orbital, as between the atoms. Most metals' empty p shells aren't projected on, so their neighbours' counts and shares take in part of that weight.", "These states are calculated without spin–orbit coupling, which would split Hf 5d."], "structure": {"cell": {"a": 5.073, "b": 5.708, "c": 3.159}, "sites": [["Hf", "4g", 0.2363, 0.3406, 0], ["O", "2a", 0, 0, 0]], "relaxed_in": "r²SCAN", "starting_structure": "a calculated one from the Alexandria database"}, "values": {"filled_shells": {"Hf 5d": {"electrons_per_atom": 2.8, "centre_eV": -2.36, "lower_mark_eV": -7.6, "upper_mark_eV": -0.6}, "O 2p": {"electrons_per_atom": 4.8, "centre_eV": -7.44, "lower_mark_eV": -8.3, "upper_mark_eV": -5.7}}, "states_at_the_fermi_level_per_eV_per_atom": 0.25, "mean_states_per_eV_per_atom_in_ranges_from_the_fermi_level": {"−1.5 to 0 eV": 0.59, "−0.3 to 0 eV": 0.24, "0 to 0.3 eV": 0.33, "0 to 1.5 eV": 0.37}, "shares_at_the_fermi_level_percent": {"Hf 5d": 85, "O 2p": 5, "the rest": 10}, "states_at_the_fermi_level_per_eV_per_atom_of_its_element": {"Hf 5d": 0.31, "O 2p": 0.035}}, "ground_state": {"method": "r²SCAN", "program": "our DFT code", "energy_above_hull_meV_per_atom": 51, "magnetic_order": "none"}, "notes_on_the_results": {"notes": ["Within 1.5 eV of the Fermi level the density of states, per eV and atom and averaged over about 0.1 eV, is highest (0.92) at −1.35 eV. It stays above half of that from −2.12 to −0.43 eV. Within 1.5 eV of the Fermi level it is lowest (0.22) at −0.10 eV."]}, "run_times": {"this_property": ["Our DFT code, r²SCAN single point with density of states (6 atoms, 462 k-points, 3,276-point k-mesh for the density of states): 14 s on 16 vCPUs (AMD EPYC)."]}}